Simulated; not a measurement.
{"formula": "Sc3GaO6", "space_group": "R-3", "property": "point defect", "of": {"defect": "Mg on Ga's site", "site": ["Ga", "3b", 0, 0, 0.5]}, "method": {"name": "DD-RSH-CAM supercell at one k-point, with the atoms held where r²SCAN left them after a search in PBEsol, and corrected for its size", "program": "VASP 6.6.1, with our DFT code for the band gap and the permittivities, and pydefect 0.10.1 for the correction", "known_error": "Four deep acceptors' levels were 0.4 to 1.2 eV deeper than measured."}, "notes": ["This Mg has no valence electron left to give once the defect's charge is −1, so at +1 the further holes are on the host's atoms, some of which may have formed a new bond. Only the nearest neighbours are listed, so longer bonds may be left out.", "The remaining notes are on the crystal's structure and ground state.", "The gap in r²SCAN is typically 20 to 30% too narrow, by our tests."], "caution": "Some of these results are doubtful; see the notes after them.", "structure": {"cell": {"a": 8.773, "c": 10.228}, "sites": [["Sc", "18f", 0.0421, 0.2673, 0.2057], ["Ga", "3a", 0, 0, 0], ["Ga", "3b", 0, 0, 0.5], ["O", "18f", 0.0253, 0.2077, 0.4006], ["O", "18f", 0.0272, 0.1867, 0.8791]], "relaxed_in": "r²SCAN", "starting_structure": "a calculated one from the Alexandria database"}, "values": {"host_band_gap_eV": 7.82, "stable_charges": [1, 0, -1], "further_charges_may_be_stable": true, "transition_levels": [{"charges": "+1/0", "above_valence_band_eV": 1.38, "below_conduction_band_eV": 6.44}, {"charges": "0/-1", "above_valence_band_eV": 1.57, "below_conduction_band_eV": 6.25}]}, "ground_state": {"method": "r²SCAN", "program": "our DFT code", "energy_above_hull_meV_per_atom": 11, "magnetic_order": "none"}, "notes_on_the_results": {"notes": ["Charges from +1 to −1 were calculated, in a supercell of 80 atoms whose images lie 10.2 Å apart. There, at one mean-value k-point, away from Γ, VASP relaxed eight defect structures with PBEsol, and then, with r²SCAN, the best at each charge that the defect held. A relaxation stops, often at its first step in the second functional, once it is predicted to gain under 4 meV more in the first or 8 meV in the second, and that gain is counted. One that runs out of steps may have up to 50 meV left. The size correction (after Kumagai and Oba) uses a static permittivity of 12.9 to 14.4 by axis. Of two sites it is on the one that is lowest at a charge of −1, by 0.19 eV in PBEsol. Its other charges were started only there, and on another site its levels may differ.", "VASP then ran DD-RSH-CAM on three of the defect's structures and on the perfect cell, with the atoms held. Those are the states that were stable in r²SCAN or might become so, and the hybrid hasn't tested any other charge. The valence-band top is the perfect cell's highest level, moved by r²SCAN's step from its k-point to the true top, and the gap of 7.8 eV is DD-RSH-CAM's by our DFT code. DD-RSH-CAM's share of exact exchange falls from 100% at short range to 24% at long range, which is the inverse of the crystal's electronic permittivity, and is half way between at 0.3 Å.", "As the Fermi level rises through the gap, the defect's charge goes from +1 to 0, then −1. (+1/0) lies 1.38 eV above the valence-band top and 6.44 eV below the conduction-band bottom. (0/−1) lies 1.57 eV above the valence-band top and 6.25 eV below the conduction-band bottom.", "Counting from the valence-band top, the study from r²SCAN's energies, in HSE06's gap of 6.3 eV, has (0/−1) at 0.83 eV. That puts (0/−1) 5.43 eV below HSE06's conduction-band bottom. That study's energy at a charge of 0 isn't plain r²SCAN's, whose self-interaction tends to spread a carrier. The trapped hole's energy is taken from its orbital, as calculated in the same structure without that carrier.", "At a charge of −1, it has 6 O at 2.07 Å, where Ga had 6 O at 2.00 Å. At a charge of 0, with one unpaired electron and 66% of the atoms' spin on one O, it has 6 O at 2.04 to 2.17 Å, where Ga had 6 O at 2.00 Å. At a charge of +1, it has 6 O at 1.93 to 2.08 Å, where Ga had 6 O at 2.00 Å, and lies 0.3 Å off the site.", "At a charge of +1, DD-RSH-CAM leaves a force of 1.0 eV/Å, net of any in the perfect cell, on an atom, so that state might gain up to some tenths of an eV by relaxing. With self-interaction taken out, the study in r²SCAN traps a hole 0.83 eV from the valence-band top, at a charge of 0. Methods can differ by half an eV or more on such a carrier, even on one structure.", "No starting structure put a second hole into the first one's distortion, so a state with two may lie lower than any here, which would deepen its level or add one.", "The charge 0 is stable by only 0.10 eV, which is within this method's error, so it may not be stable at all. In the study in r²SCAN, the last hole at a charge of +1 is bound hardly more deeply, if at all, than one that traps itself in the perfect crystal, which gains 0.46 eV with its self-interaction avoided. So it may belong or pass to the host, and that charge may not be stable. In our tests on nine oxides of Zn, Cd or main-group metals, DD-RSH-CAM's gap was always wider than the measured one, by 0.7 eV on average. So this gap may be too wide, and levels may lie nearer one edge or both than is given.", "The remaining notes are on the crystal's structure and ground state.", "Learned potentials relaxed some other structures of this formula and put them higher, and DFT didn't calculate them, so one may still be lower."]}, "run_times": {"this_property": ["Our DFT code, r²SCAN DFPT permittivity and Born charges with their ground state (20 atoms, 54 k-points, further k-points of its own for the field's response): 3 s on one H100 GPU.", "Our DFT code, RPA@r²SCAN dielectric matrix at one q-point with its ground state (20 atoms, 4 k-points, 948 empty bands, 150 eV screening cutoff): 20 s on 16 vCPUs (AMD EPYC).", "Our DFT code, DD-RSH-CAM single point (20 atoms, 3×3×3 k-mesh): 47 s on 16 vCPUs (AMD EPYC).", "Our DFT code, DD-RSH-CAM's screened stand-in single point with band energies (20 atoms, 3×3×3 k-mesh, bands at 4 k-points): 1.7 min on 16 vCPUs (AMD EPYC).", "Our DFT code, r²SCAN single point (20 atoms, 54 k-points): 9 s on 4 vCPUs (Intel Xeon Platinum 8259CL).", "Our DFT code, HSE06 single point with band energies (20 atoms, 3×3×3 k-mesh, bands at 4 k-points): 95 s on 16 vCPUs (Intel Xeon).", "Our DFT code, r²SCAN single point with band energies (20 atoms, 81 k-points, bands at 4 k-points): 8 s on 4 vCPUs (Intel Xeon 6975P-C).", "Our DFT code, r²SCAN DFPT Γ-point phonons, permittivity and Born charges with their ground state (20 atoms, 54 k-points, further k-points of its own for the field's response): 75 s on 4 vCPUs (AMD EPYC 9R45).", "pydefect, finite-size charge corrections, 13 runs: 2 to 3 s each on 4 vCPUs, summing to 31 s.", "Its runs, timed or not, include those on the perfect crystal, and the semilocal search for the defect's structures."]}}